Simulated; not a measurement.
{"formula": "Mg3Rh4Al", "space_group": "P4/mmm", "property": "Bader charges", "method": {"name": "r²SCAN, with Bader's analysis of the density", "program": "our DFT code", "known_error": "In our tests on over 100 crystals, our DFT code's and VASP's mean charges of an element differed by 0.01 e in the median, and by about 0.3 e at most, in perchlorates, where our DFT code's match a calculation with all the electrons."}, "notes": ["Sites are numbered by element in the order of the structure's list, and are given only where an element's atoms differ by 0.05 e or more.", "A Bader charge is not an oxidation state: in a salt it's usually smaller, and in an alloy it also counts how the atoms share the space.", "Our own script averages the atoms' charges, and gives any maximum of the density on a bond between two like atoms of a non-metal or metalloid to those atoms.", "Electrons between the atoms, as in an electride, count as an atom's unless the density has a maximum there."], "structure": {"cell": {"a": 3.043, "c": 12.368}, "sites": [["Mg", "1a", 0, 0, 0], ["Mg", "2g", 0, 0, 0.253], ["Rh", "2h", 0.5, 0.5, 0.1272], ["Rh", "2h", 0.5, 0.5, 0.3849], ["Al", "1b", 0, 0, 0.5]], "relaxed_in": "r²SCAN", "starting_structure": "a calculated one from the Alexandria database"}, "values": {"mean_charges_e": {"Mg": 1.59, "Rh": -1.69, "Al": 2.0}, "charges_of_unlike_sites_e": {"Rh1": -1.62, "Rh2": -1.76}, "mean_basin_volumes_Å3": {"Mg": 5.1, "Rh": 23.5, "Al": 5.5}}, "ground_state": {"method": "r²SCAN", "program": "our DFT code", "energy_above_hull_meV_per_atom": 8, "magnetic_order": "none"}, "notes_on_the_results": {"notes": ["The remaining notes are on the crystal's structure and ground state.", "The crystal lies 8 meV per atom above another structure of this formula, one built by analogy with a form of Sc₃Rh₄Al, in space group R-3m."]}, "run_times": {"this_property": ["Our DFT code, r²SCAN single point with Bader charges (8 atoms, 768 k-points): 20 s on 4 vCPUs (AMD EPYC)."]}}